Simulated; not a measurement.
{"formula": "Ba2Ga3Al", "space_group": "Cm", "property": "relaxed structure and formation energy", "method": {"name": "r²SCAN", "program": "dft", "known_error": "On alloys and other crystals with few anions or none in our tests, it missed measured formation enthalpies by 0.05 eV per atom and volumes by 1.5% on average. Its competing phases and elements may have used any of our builds. Put on one zero, their energies agreed within 0.13 meV per atom in nine of ten, but about one magnetic run in fifty ended in another state."}, "notes": ["A learned potential took the relaxation's first steps, and DFT finished it. No distortion of lower symmetry was looked for, except any that an order of spins or orbitals brings, so the crystal may be unstable against one.", "The hull is built from a list of measured and predicted phases of these elements, in the same method. Most of those were relaxed by a learned potential and then loosely by DFT, which in a few left the potential's cell as it was.", "The states at the Fermi level are averaged over about 0.1 eV.", "A label such as Ba1 counts that element's sites, in the structure's order.", "The formation energy is relative to bcc Ba, α-Ga and fcc Al.", "Our list of phases has no other structure of this formula, so none was compared.", "The relaxed crystal is itself among the listed phases, one from the Materials Project."], "values": {"formation_energy_eV_per_atom": -0.479, "energy_above_hull_meV_per_atom": 39, "cohesive_energy_eV_per_atom": 3.18, "band_gap_eV": 0.0, "states_at_fermi_level_per_eV_per_atom": 0.13, "unenhanced_sommerfeld_coefficient_mJ_per_K2_per_mol_of_atoms": 0.31, "density_g_per_cm3": 5.43, "volume_Å3_per_atom": 26.05, "magnetic_order": "none", "dimensions_of_bonding": 3, "is_polar": true, "nearest_neighbours_Å": {"Ga–Al": 2.75, "Ga–Ga": 2.78, "Ba–Ga": 3.29}, "neighbours": {"Ba1": "9 Ga at 3.29 to 3.73 Å, 3 Al (2 at 3.31 and 1 at 3.48 Å) and 2 Ba at 3.81 Å", "Ba2": "9 Ga at 3.31 to 3.72 Å, 3 Al (1 at 3.42 and 2 at 3.73 Å) and 2 Ba at 3.81 Å", "Ga1": "1 Al at 2.75 Å, 3 Ga at 2.84 Å and 6 Ba at 3.31 to 3.73 Å", "Ga2": "3 Ga (1 at 2.78 and 2 at 2.84 Å), 1 Al at 2.81 Å and 6 Ba at 3.29 to 3.72 Å", "Ga3": "2 Ga at 2.78 and 2.84 Å, 2 Al at 2.83 Å and 6 Ba at 3.31 to 3.72 Å", "Al": "4 Ga (1 at 2.75, 1 at 2.81 and 2 at 2.83 Å) and 6 Ba at 3.31 to 3.73 Å"}, "lowest_mixture_of_other_formulas": [{"formula": "BaGa2", "space_group": "P6/mmm", "share_of_atoms": 0.5, "formation_energy_eV_per_atom": -0.577, "structure_is_from": "the Materials Project"}, {"formula": "BaGaAl", "space_group": "P4/nmm", "share_of_atoms": 0.5, "formation_energy_eV_per_atom": -0.458, "structure_is_from": "Alexandria"}], "energy_above_that_mixture_meV_per_atom": 39}, "structure": {"cell": {"a": 11.266, "b": 4.903, "c": 7.745, "beta": 133.07}, "sites": [["Ba", "2a", 0, 0, 0], ["Ba", "2a", 0.4975, 0, 0.3744], ["Ga", "2a", 0.1706, 0, 0.7666], ["Ga", "2a", 0.6697, 0, 0.9513], ["Ga", "2a", 0.8255, 0, 0.4245], ["Al", "2a", 0.3278, 0, 0.6089]], "relaxed_in": "r²SCAN", "before_relaxation": {"source": "a calculated one from the Materials Project", "space_group": "Cm", "cell": {"a": 11.338, "b": 4.945, "c": 7.858, "beta": 133.46}, "sites": [["Ba", "2a", 0, 0, 0], ["Ba", "2a", 0.4993, 0, 0.3813], ["Ga", "2a", 0.1732, 0, 0.7732], ["Ga", "2a", 0.6719, 0, 0.9539], ["Ga", "2a", 0.8255, 0, 0.4272], ["Al", "2a", 0.3263, 0, 0.6077]]}}, "notes_on_the_results": {"notes": ["No moments survive from a start with parallel spins.", "Its electrons could fill whole bands, but these overlap the next by at least 0.73 eV."]}, "run_times": {"relaxation_and_ground_state": ["r²SCAN single point, 4 runs (6 atoms): from 8 s (60 k-points, spin-polarised) to 47 s (576 k-points) on 4 vCPUs, summing to 79 s.", "r²SCAN relaxation (6 atoms, 256 k-points, 6 steps): 12 s on 16 vCPUs (AMD EPYC).", "r²SCAN single point with band energies (6 atoms, 288 k-points, bands at 368 k-points): 11 s on 16 vCPUs (AMD EPYC).", "Together these used 11 vCPU-minutes."]}}